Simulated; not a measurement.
{"formula": "Cu2MnAl", "space_group": "Fm-3m", "property": "relaxed structure and ground state", "method": {"name": "PBE", "program": "VASP 6.6.1", "in_general": "The crystal is relaxed with density functional theory in VASP, a plane-wave PAW code, using PBE, a GGA functional, with spin. DFT starts from a learned potential's guess (PET-MAD or PET-OMat) where that lies near the starting structure, and from the starting structure too where the guess goes far. A few collinear magnetic orders are tried wherever a moment survives, and the relaxation keeps the starting symmetry unless such an order lowers it. All this is at 0 K, for perfectly ordered crystals, without zero-point energy, spin–orbit coupling, a Hubbard U or long-range dispersion forces. VASP gives the energies, forces and stresses, and our own optimiser moves the atoms and the cell, with the stress corrected for the finite cutoff."}, "values": {"volume_Å3_per_atom": 13.07, "density_g_per_cm3": 6.64, "formation_energy_eV_per_atom": -0.119, "band_gap_eV": 0.0, "magnetic_order": "ferromagnetic", "net_spin_moment_μB_per_formula_unit": 3.52, "largest_atomic_spin_moment_μB": 3.38}, "structure": {"cell": {"a": 5.935}, "sites": [["Cu", "8c", 0.25, 0.25, 0.25], ["Mn", "4a", 0, 0, 0], ["Al", "4b", 0.5, 0.5, 0.5]], "relaxed_in": "PBE", "starting_structure": "a measured one from the Crystallography Open Database", "before_relaxation": {"space_group": "Fm-3m", "cell": {"a": 5.95}, "sites": [["Cu", "8c", 0.25, 0.25, 0.25], ["Mn", "4a", 0, 0, 0], ["Al", "4b", 0.5, 0.5, 0.5]]}}, "measured": ["Measured at an unlisted temperature: a = 5.950 Å (Wyckoff, The Structure of Crystals, second edition, 1931; COD 5910083). Cells that old were often given in kX units, and so may be 0.2% too short. The relaxed volume is 0.8% smaller."], "notes_on_the_results": {"notes": ["Relaxed Cu₂MnAl: space group Fm-3m, 4 atoms in the primitive cell, 13.07 Å³ per atom, 6.64 g/cm³", "Neighbours: Cu has 4 Mn at 2.57 Å, 4 Al at 2.57 Å and 6 Cu at 2.97 Å. Mn has 8 Cu at 2.57 Å and 6 Al at 2.97 Å. Al has 8 Cu at 2.57 Å and 6 Mn at 2.97 Å.", "Formation energy: −0.119 eV per atom, from fcc Cu (space group Fm-3m), α-Mn (space group I-43m, taken as ferrimagnetic, unlike the real metal) and fcc Al (space group Fm-3m).", "Magnetism: ferromagnetic, with a net moment of 3.52 μB per formula unit (μ₀M = 0.784 T). The moments within atomic spheres, whose radii are about 0.4 of each atom's shortest bond and so grow with it, are Cu 0.05, Mn 3.38, Al −0.06 μB.", "This is the lowest state found from five collinear starts. On the structure relaxed from parallel spins, rougher runs with fewer k-points give the states these energies in meV per Mn, by the share of Mn–Mn pairs that are opposed: parallel, 0; 1/3 at 4.20 Å and 1/3 at 5.94 Å, +57; 2/3 at 4.20 Å and none at 5.94 Å, +132; half at 4.20 Å and all at 5.94 Å, +193. With each relaxed and with the full k-points, the best other state of short period lies 107 meV per Mn higher. An order that turns over less often, as with two layers up and two down, or unevenly, as with one spin in four, lies closer to parallel spins, at +58 meV per Mn with the full k-points, but isn't counted as the best other state. The list leaves out further states, from +213 up.", "Band gap (PBE): none, so it is a metal. The density of states at the Fermi level, averaged over about 0.1 eV, is 0.33 per eV per atom. Its spin polarisation is 1%, in favour of the majority spin."]}, "run_times": {"this_calculation": ["VASP, PBE single point, 6 runs (spin-polarised): from 12 s (4 atoms, 5×5×5 k-mesh, light settings) to 1.8 min (8 atoms, 567 k-points) on 16 vCPUs, summing to 3.5 min.", "VASP, PBE single point, 3 runs (16 atoms, spin-polarised): from 56 s (128 k-points, light settings) to 3.0 min (256 k-points) on 32 vCPUs (AMD EPYC), summing to 5.3 min.", "The learned potential PET-OMat, finite-difference Hessian to precondition DFT's relaxation, 6 runs: from 8 s (4 atoms) to 14 s (16 atoms) on 4 vCPUs (Intel Xeon), summing to 60 s.", "VASP, PBE relaxation, 4 runs (spin-polarised): from 38 s (4 atoms, 7×7×7 k-mesh, 2 steps) to 2.9 min (8 atoms, 567 k-points, 2 steps) on 16 vCPUs, summing to 6.8 min.", "VASP, PBE relaxation, 2 runs (16 atoms, spin-polarised): 3.9 min (100 k-points, 3 steps) and 5.0 min (256 k-points, 2 steps) on 32 vCPUs (AMD EPYC).", "VASP, PBE single point with band energies (4 atoms, 13×13×13 k-mesh, bands at 83 k-points, spin-polarised): 66 s on 16 vCPUs (AMD EPYC).", "Together these used 11 vCPU-hours."]}}